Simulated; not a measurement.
{"formula": "C16H14O4S", "space_group": "P-1", "property": "refractive index and optical absorption", "method": {"name": "r²SCAN+rVV10 by independent particles, moved to HSE06's gap, without excitons, local fields, phonons or spin–orbit coupling", "program": "dft", "known_error": "In our tests on three crystals of molecules or rare-gas atoms the refractive index was 6 to 9% too high, partly because their relaxed cells are denser than the measured ones."}, "notes": ["Local fields, which are strong in a molecule or a molecular ion, would lower the index most along its bonds, and can halve the birefringence, though they hardly changed a carbonate's.", "The onsets rest on HSE06's gap, which is too narrow in such crystals, and leave out excitons, which lower a real edge and so take back much of that error, or reverse it. In our two tests, that gap lay 0.3 and 0.4 eV above the measured edge of absorption.", "Coordinates of k are in the reciprocal axes of the conventional cell.", "The remaining notes are on the crystal's structure and ground state.", "In a crystal of molecules, the gap in r²SCAN+rVV10 was typically 35 to 45% narrower than by G₀W₀ in our tests."], "structure": {"cell": {"a": 7.69, "b": 8.995, "c": 10.356, "alpha": 83.99, "beta": 79.55, "gamma": 90.02}, "sites": [["C", "2i", 0.0181, 0.4409, 0.3321], ["C", "2i", 0.0183, 0.4509, 0.1859], ["C", "2i", 0.2114, 0.1594, 0.9607], ["C", "2i", 0.2183, 0.9127, 0.4615], ["C", "2i", 0.2559, 0.9297, 0.5858], ["C", "2i", 0.2791, 0.5917, 0.832], ["C", "2i", 0.2871, 0.897, 0.9872], ["C", "2i", 0.2893, 0.112, 0.8421], ["C", "2i", 0.3009, 0.8035, 0.3883], ["C", "2i", 0.3322, 0.96, 0.8574], ["C", "2i", 0.3421, 0.7456, 0.0043], ["C", "2i", 0.3803, 0.84, 0.6365], ["C", "2i", 0.4141, 0.7015, 0.8626], ["C", "2i", 0.4288, 0.8522, 0.77], ["C", "2i", 0.4246, 0.7124, 0.4386], ["C", "2i", 0.466, 0.7323, 0.5607], ["H", "2i", 0.0044, 0.4356, 0.8548], ["H", "2i", 0.0397, 0.3264, 0.3713], ["H", "2i", 0.1251, 0.5123, 0.3487], ["H", "2i", 0.1067, 0.5216, 0.6142], ["H", "2i", 0.1411, 0.4107, 0.1328], ["H", "2i", 0.1234, 0.9852, 0.4221], ["H", "2i", 0.168, 0.2707, 0.9777], ["H", "2i", 0.1874, 1.0133, 0.6431], ["H", "2i", 0.2714, 0.7876, 0.2922], ["H", "2i", 0.3163, 0.1865, 0.7518], ["H", "2i", 0.4348, 0.4744, 0.1287], ["H", "2i", 0.4353, 0.3368, 0.4009], ["H", "2i", 0.4298, 0.1181, 0.2471], ["H", "2i", 0.4902, 0.6276, 0.3811], ["O", "2i", 0.118, 0.6475, 0.8428], ["O", "2i", 0.3179, 0.4665, 0.8064], ["O", "2i", 0.3402, 0.661, 0.1049], ["O", "2i", 0.4219, 0.3651, 0.1451], ["S", "2i", 0.1902, 0.0227, 0.0905]], "relaxed_in": "r²SCAN+rVV10", "starting_structure": "a measured one from the Crystallography Open Database"}, "values": {"refractive_index_at_long_wavelengths": 1.75, "electronic_permittivity": 3.05, "refractive_index_at_589_nm": 1.79, "refractive_index_at_589_nm_by_polarisation": {"at 26° from a": 1.6, "at 8° from c": 1.85, "at 27° from b": 1.92}, "birefringence_at_long_wavelengths": 0.279, "birefringence_at_589_nm": 0.32, "abbe_number": 21, "onset_of_direct_absorption_at_1_per_μm_eV": 3.97, "onset_above_band_gap_eV": 0.04, "onset_of_direct_absorption_at_10_per_μm_eV": 4.32, "direct_absorption_at_589_nm_per_μm": 0, "efficiency_of_an_ideal_solar_cell_0.5_μm_thick_by_direct_absorption_percent": 0.0}, "ground_state": {"method": "r²SCAN+rVV10", "program": "dft", "energy_above_hull_meV_per_atom": 212, "magnetic_order": "none"}, "notes_on_the_results": {"notes": ["Every transition is moved up by 0.92 eV, which makes the least direct gap 3.96 eV, as in HSE06. The band gap in HSE06 is 3.93 eV, and without phonons nothing is absorbed between the two.", "The transition across r²SCAN+rVV10's least direct gap, at the zone-boundary point k = (0, 0.5, 0.5), is forbidden or nearly so: its Kane energy 2|p|²/m is under 0.01 eV. The first transition at that point whose mean Kane energy is 1 eV or more lies 0.67 eV higher.", "Some polarisation reaches 1 per μm at 3.96 eV, and at 4.44 eV all of them do, a spread of 0.48 eV. The first polarisation lies at 24° from c and the last at 21° from a, 84° apart. In between, the strongest absorption falls back to 1.9 per μm, at 4.28 eV.", "Up to 11 eV, the mean ε₂, smoothed by 0.1 eV, has peaks of 3.1 at 4.6 eV, 3.4 at 6.2 eV, 1.7 at 7.8 eV and 1.9 at 9.7 eV."]}, "run_times": {"this_property": ["HSE06 single point with band energies (70 atoms, 12 k-points, bands at 6 k-points): 49 s on 32 vCPUs (Intel Xeon).", "r²SCAN+rVV10 single point with independent-particle optics (70 atoms, 30 k-points, 277 bands, k·p interpolation between the k-points): 27 s on 16 vCPUs (AMD EPYC).", "r²SCAN+rVV10 single point with independent-particle optics (70 atoms, 30 k-points, 1 k-point for the optics, 98 empty bands): 28 s on 16 vCPUs (AMD EPYC).", "Together these used 41 vCPU-minutes."]}}